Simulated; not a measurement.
{"formula": "MnSn2F6", "space_group": "C2/c", "property": "refractive index and optical absorption", "method": {"name": "r²SCAN+U by independent particles, moved to HSE06's gap, without excitons, local fields, phonons or spin–orbit coupling", "program": "dft", "known_error": "We have no test on magnets, and in our tests on 54 other crystals with direct gaps over 1.2 eV, it missed the refractive index measured below the gap by 3% on average."}, "notes": ["In a magnet one shift for all transitions is crude, and those within an ion's own shell, which colour many such crystals, are missing. Local fields would lower the index and the absorption most for light polarised perpendicular to its chains.", "The onsets share the error of HSE06's gap. We have no test on such salts of divalent manganese, and in our tests on ten ionic halides without moments, to which it gave 4 to 6 eV, HSE06 was 1.1 to 2.6 eV narrower than the measured band gap.", "Coordinates of k are in the reciprocal axes of the conventional cell.", "The remaining notes are on the crystal's structure and ground state.", "In our tests on five chlorides and bromides, the gap in r²SCAN with a U was up to 1.5 eV too narrow. We have tested no fluoride, whose gap may be several eV too narrow.", "r²SCAN+U can choose the wrong magnetic order, or give one to a crystal that really has none."], "caution": "The crystal's structure or ground state is in some doubt; see the notes after the results.", "values": {"refractive_index_at_long_wavelengths": 1.67, "electronic_permittivity": 2.78, "refractive_index_at_589_nm": 1.7, "refractive_index_at_589_nm_by_polarisation": {"nearly perpendicular to the ab plane": 1.68, "along b": 1.71, "at 4° from a": 1.72}, "birefringence_at_long_wavelengths": 0.031, "birefringence_at_589_nm": 0.04, "abbe_number": 26, "onset_of_direct_absorption_at_1_per_μm_eV": 4.79, "onset_above_band_gap_eV": 0.68, "onset_of_direct_absorption_at_10_per_μm_eV": 5.43, "direct_absorption_at_589_nm_per_μm": 0, "efficiency_of_an_ideal_solar_cell_0.5_μm_thick_by_direct_absorption_percent": 0.0}, "structure": {"cell": {"a": 10.509, "b": 11.759, "c": 5.676, "beta": 112.1}, "sites": [["Mn", "4e", 0, 0.0775, 0.25], ["Sn", "8f", 0.1916, 0.3747, 0.2275], ["F", "8f", 0.1363, 0.0017, 0.1015], ["F", "8f", 0.1315, 0.2038, 0.4492], ["F", "8f", 0.1266, 0.4468, 0.488]], "relaxed_in": "r²SCAN+U (U = 1.7 eV on Mn)", "starting_structure": "a calculated one from the Alexandria database"}, "ground_state": {"method": "r²SCAN+U", "program": "dft", "energy_above_hull_meV_per_atom": 44, "magnetic_order": "ferromagnetic", "kind_of_order_is_decided_in_this_method": false}, "notes_on_the_results": {"notes": ["Every transition is moved up by 0.75 eV, which makes the least direct gap 4.21 eV, as in HSE06. The band gap in HSE06 is 4.11 eV, and without phonons nothing is absorbed between the two.", "The transition across r²SCAN+U's least direct gap, at the zone-boundary point k = (0, 1, 0), is forbidden or nearly so: its Kane energy 2|p|²/m is under 0.01 eV. The first transition at that point whose mean Kane energy is 1 eV or more lies 1.57 eV higher.", "Direct absorption that is under 1 per μm, but can still matter in a thick piece, begins at the least direct gap of 4.21 eV.", "Some polarisation reaches 1 per μm at 4.77 eV, and at 5.17 eV all of them do, a spread of 0.40 eV. The first polarisation lies along b and the last at 35° from c, 90° apart.", "Up to 11 eV, the mean ε₂, smoothed, has a peak of 4.0 at 6.0 eV.", "The remaining notes are on the crystal's structure and ground state.", "The magnetic order is undecided, since the lowest states are too close to rank with confidence.", "The gap depends on the order: in r²SCAN+U and on the same k-points, another state, with opposed spins and no net moment, has a gap that is 0.13 eV wider."]}, "run_times": {"this_property": ["HSE06 single point with band energies (18 atoms, 18 k-points, bands at 4 k-points, spin-polarised): 47 s on 16 vCPUs (AMD EPYC).", "r²SCAN+U single point with independent-particle optics, 2 runs (18 atoms, 120 k-points, spin-polarised): 52 s (1 k-point for the optics, 42 empty bands) and 11 min (75 empty bands) on 16 vCPUs (AMD EPYC).", "Together these used 3.5 vCPU-hours."]}}